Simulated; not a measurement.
{"formula": "C12H12DyNaO12", "space_group": "C222_1", "property": "electric field gradients and quadrupole couplings", "method": {"name": "r²SCAN+rVV10", "program": "our DFT code", "known_error": "In our tests on 74 crystals, 83 quadrupole couplings of various elements lay typically 10% from the measured ones, and within 25% four times in five, though small ones can be far off."}, "notes": ["The gradients are for atoms at rest. Vzz is the tensor's principal value of largest size. A coupling is the size of eQVzz/h, for the isotope's tabulated quadrupole moment Q (Stone, IAEA, INDC(NDS)-0833, 2021). A site's number counts its element's sites in the structure's order.", "Our tests had no ²H. Where water or a CH₃, NH₃ or NH₄ group turns, a measured coupling is an average, and can be far smaller.", "Any hyperfine field from the 4f moments of Dy is left out.", "The remaining notes are on the crystal's structure and ground state.", "Dy is calculated as trivalent, with its 4f electrons held in the core, so their moment and levels are left out. Its PAW file is pslibrary's, regenerated with an added f projector that was set by agreement with VASP.", "The gap in r²SCAN+rVV10 is usually too narrow, but the 4f levels that are left out, above all Pr's and Tb's, can really lie inside a wide gap, and make the real one narrower still."], "caution": "Some of these results are doubtful; see the notes after them.", "structure": {"cell": {"a": 6.783, "b": 30.281, "c": 7.385}, "sites": [["Na", "4b", 0, 0.1418, 0.25], ["Dy", "4b", 0, 0.6955, 0.25], ["H", "8c", 0.1106, 0.3497, 0.3838], ["H", "8c", 0.1082, 0.0985, 0.9119], ["H", "8c", 0.1201, 0.1037, 0.5958], ["H", "8c", 0.1846, 0.0305, 0.7618], ["H", "8c", 0.1845, 0.0516, 0.2425], ["H", "8c", 0.223, 0.2914, 0.2285], ["C", "4b", 0, 0.4153, 0.25], ["C", "4b", 0, 0.4645, 0.25], ["C", "4b", 0, 0.5563, 0.25], ["C", "4b", 0, 0.6052, 0.25], ["C", "8c", 0.0917, 0.2866, 0.3122], ["C", "8c", 0.1085, 0.2432, 0.4128], ["C", "8c", 0.1785, 0.4667, 0.7453], ["C", "8c", 0.178, 0.4877, 0.2564], ["O", "8c", 0.0096, 0.1007, 0.5138], ["O", "8c", 0.043, 0.2419, 0.5709], ["O", "8c", 0.0773, 0.3207, 0.4437], ["O", "8c", 0.1595, 0.395, 0.284], ["O", "8c", 0.1617, 0.3737, 0.7545], ["O", "8c", 0.1835, 0.2105, 0.3315]], "relaxed_in": "r²SCAN+rVV10", "starting_structure": "a measured one from the Crystallography Open Database"}, "values": {"sites": {"Na": {"Vzz_1e21_V_per_m2": -0.65, "asymmetry": 0.26, "Vzz_axis": "at 44° to its shortest bond (to O)", "isotope": "23Na", "quadrupole_coupling_size_MHz": 1.64, "highest_NQR_line_MHz": 0.831}, "Dy": {"Vzz_1e21_V_per_m2": null}, "H1": {"Vzz_1e21_V_per_m2": 2.42, "asymmetry": 0.19, "isotope": "2H", "quadrupole_coupling_size_MHz": 0.167, "highest_NQR_line_MHz": 0.133}, "H2": {"Vzz_1e21_V_per_m2": 3.79, "asymmetry": 0.13, "isotope": "2H", "quadrupole_coupling_size_MHz": 0.262, "highest_NQR_line_MHz": 0.205}, "H3": {"Vzz_1e21_V_per_m2": 4.07, "asymmetry": 0.12, "isotope": "2H", "quadrupole_coupling_size_MHz": 0.281, "highest_NQR_line_MHz": 0.219}, "H4": {"Vzz_1e21_V_per_m2": 2.91, "asymmetry": 0.06, "isotope": "2H", "quadrupole_coupling_size_MHz": 0.201, "highest_NQR_line_MHz": 0.154}, "H5": {"Vzz_1e21_V_per_m2": 2.87, "asymmetry": 0.06, "isotope": "2H", "quadrupole_coupling_size_MHz": 0.198, "highest_NQR_line_MHz": 0.152}, "H6": {"Vzz_1e21_V_per_m2": 2.5, "asymmetry": 0.07, "isotope": "2H", "quadrupole_coupling_size_MHz": 0.173, "highest_NQR_line_MHz": 0.133}, "C1": {"Vzz_1e21_V_per_m2": 3.99, "asymmetry": 0.42}, "C2": {"Vzz_1e21_V_per_m2": 2.59, "asymmetry": 0.54}, "C3": {"Vzz_1e21_V_per_m2": 2.48, "asymmetry": 0.56}, "C4": {"Vzz_1e21_V_per_m2": 3.91, "asymmetry": 0.43}, "C5": {"Vzz_1e21_V_per_m2": 3.7, "asymmetry": 0.38}, "C6": {"Vzz_1e21_V_per_m2": 4.13, "asymmetry": 0.34}, "C7": {"Vzz_1e21_V_per_m2": 3.45, "asymmetry": 0.1}, "C8": {"Vzz_1e21_V_per_m2": 3.21, "asymmetry": 0.12}, "O1": {"Vzz_1e21_V_per_m2": -14.6, "asymmetry": 0.85, "isotope": "17O", "quadrupole_coupling_size_MHz": 9.02, "highest_NQR_line_MHz": 2.45}, "O2": {"Vzz_1e21_V_per_m2": -12.9, "asymmetry": 0.41, "isotope": "17O", "quadrupole_coupling_size_MHz": 7.97, "highest_NQR_line_MHz": 2.32}, "O3": {"Vzz_1e21_V_per_m2": -15.7, "asymmetry": 0.9, "isotope": "17O", "quadrupole_coupling_size_MHz": 9.7, "highest_NQR_line_MHz": 2.61}, "O4": {"Vzz_1e21_V_per_m2": -12.5, "asymmetry": 0.63, "isotope": "17O", "quadrupole_coupling_size_MHz": 7.73, "highest_NQR_line_MHz": 2.17}, "O5": {"Vzz_1e21_V_per_m2": -11.3, "asymmetry": 0.72, "isotope": "17O", "quadrupole_coupling_size_MHz": 7.01, "highest_NQR_line_MHz": 1.94}, "O6": {"Vzz_1e21_V_per_m2": -12.4, "asymmetry": 0.74, "isotope": "17O", "quadrupole_coupling_size_MHz": 7.7, "highest_NQR_line_MHz": 2.12}}}, "ground_state": {"method": "r²SCAN+rVV10", "program": "our DFT code", "energy_above_hull_meV_per_atom": 133, "magnetic_order_without_4f_moments": "none"}, "notes_on_the_results": {"notes": ["In 10²¹ V/m², Vzz comes out as −7.54 (asymmetry 0.75) at Dy. That isn't given as a value, since the 4f electrons are frozen as a round shell, which leaves out their own gradient.", "Where the asymmetry is near 1, Vzz's sign and axis say little."]}, "run_times": {"this_property": ["Our DFT code, r²SCAN+rVV10 single point with electric field gradients (76 atoms, 60 k-points): 45 s on 16 vCPUs (AMD EPYC)."]}}